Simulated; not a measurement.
{"formula": "Sc2Zn3In3", "space_group": "P-6m2", "property": "relaxed structure and formation energy", "method": {"name": "r²SCAN", "program": "dft", "known_error": "On alloys and other crystals with few anions or none in our tests, it missed measured formation enthalpies by 0.05 eV per atom and volumes by 1.5% on average. Its competing phases and elements may have used any of our builds. Put on one zero, their energies agreed within 0.13 meV per atom in nine of ten, but about one magnetic run in fifty ended in another state."}, "notes": ["A learned potential took the relaxation's first steps, and DFT finished it. No distortion of lower symmetry was looked for, except any that an order of spins or orbitals brings, so the crystal may be unstable against one.", "The hull is built from a list of measured and predicted phases of these elements, in the same method. Most of those were relaxed by a learned potential and then loosely by DFT, which in a few left the potential's cell as it was.", "In our tests the cohesive energies of 22 transition metals missed by 0.4 eV per atom on average, and a compound carries its elements' errors in proportion.", "The states at the Fermi level are averaged over about 0.1 eV.", "A label such as Sc1 counts that element's sites, in the structure's order.", "The formation energy is relative to hcp Sc (ferromagnetic in r²SCAN, unlike the real metal; the moments lower that metal by about 40 meV per Sc atom), hcp Zn and tetragonal In.", "Our list of phases has no other structure of this formula, so none was compared."], "structure": {"cell": {"a": 6.242, "c": 4.622}, "sites": [["Sc", "1a", 0, 0, 0], ["Sc", "1d", "1/3", "2/3", 0.5], ["Zn", "3j", 0.4901, 0.5099, 0], ["In", "3k", 0.8275, 0.1725, 0.5]], "relaxed_in": "r²SCAN", "before_relaxation": {"source": "a calculated one from the Open Quantum Materials Database", "space_group": "P-6m2", "cell": {"a": 6.254, "c": 4.711}, "sites": [["Sc", "1a", 0, 0, 0], ["Sc", "1d", "1/3", "2/3", 0.5], ["Zn", "3j", 0.4911, 0.5089, 0], ["In", "3k", 0.8284, 0.1716, 0.5]]}}, "values": {"formation_energy_eV_per_atom": -0.294, "energy_above_hull_meV_per_atom": 92, "cohesive_energy_eV_per_atom": 2.75, "band_gap_eV": 0.0, "states_at_fermi_level_per_eV_per_atom": 0.38, "unenhanced_sommerfeld_coefficient_mJ_per_K2_per_mol_of_atoms": 0.89, "density_g_per_cm3": 6.71, "volume_Å3_per_atom": 19.5, "magnetic_order": "none", "dimensions_of_bonding": 3, "is_polar": false, "nearest_neighbours_Å": {"Sc–Zn": 2.87, "Zn–In": 2.95, "Sc–In": 2.97}, "neighbours": {"Sc1": "6 In at 2.97 Å and 6 Zn at 3.12 Å [anticuboctahedron]", "Sc2": "6 Zn at 2.87 Å and 6 In at 3.12 Å [anticuboctahedron]", "Zn": "4 Sc (2 at 2.87 and 2 at 3.12 Å), 4 Zn (2 at 2.94 and 2 at 3.31 Å) and 4 In at 2.95 Å [anticuboctahedron]", "In": "4 Zn at 2.95 Å, 4 Sc (2 at 2.97 and 2 at 3.12 Å) and 4 In (2 at 3.01 and 2 at 3.23 Å) [anticuboctahedron]"}, "lowest_mixture_of_other_formulas": [{"formula": "ScZnIn", "space_group": "P6_3mc", "share_of_atoms": 0.36, "formation_energy_eV_per_atom": -0.479, "structure_is_from": "OQMD"}, {"formula": "ScIn3", "space_group": "Pm-3m", "share_of_atoms": 0.34, "formation_energy_eV_per_atom": -0.396, "structure_is_from": "the Materials Project"}, {"formula": "Sc3Zn17", "space_group": "Im-3", "share_of_atoms": 0.3, "formation_energy_eV_per_atom": -0.263, "structure_is_from": "the Materials Project"}], "energy_above_that_mixture_meV_per_atom": 92}, "notes_on_the_results": {"notes": ["No lower state came from starting with parallel or opposed spins."]}, "run_times": {"relaxation_and_ground_state": ["The learned potential PET-MAD, first guess at the structure, which DFT may not use (8 atoms): 14 s on 4 vCPUs (Intel Xeon).", "r²SCAN single point, 7 runs: from 9 s (8 atoms, 80 k-points, spin-polarised) to 42 s (8 atoms, 288 k-points, spin-polarised, light settings) on 4 vCPUs (Intel Xeon), summing to 2.5 min.", "r²SCAN single point, 2 runs (16 atoms, 144 k-points, spin-polarised, light settings): 22 to 41 s each on 16 vCPUs (Intel Xeon).", "r²SCAN relaxation (8 atoms, 288 k-points, 4 steps): 31 s on 4 vCPUs (Intel Xeon).", "r²SCAN relaxation (8 atoms, 704 k-points, 4 steps): 14 s on 16 vCPUs (Intel Xeon).", "r²SCAN single point with band energies (8 atoms, 441 k-points, bands at 148 k-points): 19 s on 4 vCPUs (Intel Xeon).", "Together these used 35 vCPU-minutes."]}}